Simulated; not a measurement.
{"formula": "Li4PTe", "space_group": "P-1", "property": "band gap", "method": {"name": "HSE06, without phonons or spin–orbit coupling, but for the values that name the coupling", "program": "dft", "known_error": "In our tests on 150 semiconductors to which it gave 1 to 4 eV, HSE06 missed the measured gap by 0.3 eV on average, and was up to about 1 eV too narrow in ionic ones."}, "notes": ["HSE06's band edges were sought on its k-mesh, at points where the ground state's bands lie at or near their edges, and where its own levels pointed to a narrower gap. So a place that symmetry doesn't fix is usually taken from those bands, and is only rough.", "The change that spin–orbit coupling makes to the gap is from HSE06 made self-consistent with it.", "Coordinates of k are in the reciprocal axes of the conventional cell."], "structure": {"cell": {"a": 5.358, "b": 7.263, "c": 7.468, "alpha": 111.69, "beta": 106.88, "gamma": 103.68}, "sites": [["Li", "2i", 0.0537, 0.27, 0.4602], ["Li", "2i", 0.2106, 0.2242, 0.8163], ["Li", "2i", 0.2813, 0.6537, 0.2517], ["Li", "2i", 0.4286, 0.0429, 0.2118], ["P", "2i", 0.2855, 0.0108, 0.4874], ["Te", "2i", 0.251, 0.6469, 0.8525]], "relaxed_in": "r²SCAN", "starting_structure": "a calculated one from the Alexandria database"}, "values": {"band_gap_eV": 2.34, "gap_type": "indirect", "valence_top_at": "zone-boundary point k = (0, 0.5, −0.5)", "conduction_bottom_at": "near k = (0.51, 0.07, −0.39)", "least_direct_gap_eV": 2.43, "least_direct_gap_at": "Γ", "band_gap_with_spin_orbit_eV": 2.33, "least_direct_gap_with_spin_orbit_eV": 2.43}, "ground_state": {"method": "r²SCAN", "program": "dft", "energy_above_hull_meV_per_atom": 53, "band_gap_eV": 1.89, "band_gap_with_spin_orbit_eV": 1.89, "magnetic_order": "none"}, "run_times": {"this_property": ["HSE06 single point with band energies, 2 runs (12 atoms): 10 s (18 k-points, bands at 2 k-points) and 38 s (45 k-points, bands at 11 k-points) on 16 vCPUs (Intel Xeon).", "HSE06+SOC single point with band energies (12 atoms, 18 k-points, bands at 2 k-points): 59 s on 16 vCPUs (Intel Xeon).", "Together these used 29 vCPU-minutes."]}}